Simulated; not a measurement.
{"formula": "Sc5Ga2Sn", "space_group": "I4/mcm", "property": "orbital make-up of the electronic states", "method": {"name": "r²SCAN, with Löwdin's projections of the states", "program": "our DFT code", "known_error": "In our tests on 61 crystals, our DFT code and VASP agreed within 0.05 eV on a centre and 1 point on a share nine times in ten, but another choice of orbitals often changes a share by 10 to 60% of itself, and typically moves a centre by 0.1 eV, or by 0.3 for an early metal's d and 0.7 for a metal's p."}, "notes": ["Our DFT code projects the states on free atoms' orbitals, made orthogonal by Löwdin's method, and our own script averages over energy, so counts and shares are approximate.", "A shell's centre is the mean energy of the middle 80% of its filled states, over all its element's atoms, and its marks are the means around their 10% and 90% points. Its count includes its share of the bonds, so a formally empty shell has one too.", "Energies are from the Fermi level, and states are counted down to −17 eV. A shell may have gaps between its marks, so its centre is a mean and needn't be a level. Weight in a distant band can pull a mark far out, and the centre too.", "Densities of states are of both spins, and are converged to about 5%, except beside narrow peaks and in dips. Those at the Fermi level are averaged over about 0.1 eV, so beside a steep edge they take in its tail.", "The rest of the states lies in shells that aren't named, such as most elements' outer s, or in no orbital, as between the atoms. Most metals' empty p shells aren't projected on, so their neighbours' counts and shares take in part of that weight.", "The d shell of Sc is wide enough to take in part of the neighbours' states, so its weight in the filled states and at the Fermi level can be too high.", "These states are calculated without spin–orbit coupling, which would split Sn 5p."], "caution": "The crystal's structure or ground state is in some doubt; see the notes after the results.", "structure": {"cell": {"a": 7.346, "c": 12.839}, "sites": [["Sc", "4c", 0, 0, 0], ["Sc", "16l", 0.1604, 0.6604, 0.1437], ["Ga", "8h", 0.3674, 0.8674, 0], ["Sn", "4a", 0, 0, 0.25]], "relaxed_in": "r²SCAN", "starting_structure": "a calculated one from the Alexandria database"}, "values": {"filled_shells": {"Sc 3d": {"electrons_per_atom": 1.8, "centre_eV": -1.44, "lower_mark_eV": -4.7, "upper_mark_eV": -0.2}, "Ga 4s": {"electrons_per_atom": 1.2, "centre_eV": -6.48, "lower_mark_eV": -8.0, "upper_mark_eV": -3.7}, "Ga 4p": {"electrons_per_atom": 2.8, "centre_eV": -2.0, "lower_mark_eV": -4.9, "upper_mark_eV": -0.8}, "Sn 5s": {"electrons_per_atom": 1.4, "centre_eV": -7.84, "lower_mark_eV": -8.5, "upper_mark_eV": -5.7}, "Sn 5p": {"electrons_per_atom": 3.5, "centre_eV": -2.46, "lower_mark_eV": -3.8, "upper_mark_eV": -1.0}}, "states_at_the_fermi_level_per_eV_per_atom": 0.66, "mean_states_per_eV_per_atom_in_ranges_from_the_fermi_level": {"−1.5 to 0 eV": 0.78, "−0.3 to 0 eV": 0.61, "0 to 0.3 eV": 1.13, "0 to 1.5 eV": 0.94}, "shares_at_the_fermi_level_percent": {"Sc 3d": 83, "Ga 4p": 7, "Sn 5p": 1, "Ga 4s": 1, "the rest": 9}, "states_at_the_fermi_level_per_eV_per_atom_of_its_element": {"Sc 3d": 0.87, "Ga 4s": 0.014, "Ga 4p": 0.18, "Sn 5s": 0.003, "Sn 5p": 0.046}}, "ground_state": {"method": "r²SCAN", "program": "our DFT code", "energy_above_hull_meV_per_atom": 0, "magnetic_order": "ferromagnetic", "kind_of_order_is_decided_in_this_method": false}, "notes_on_the_results": {"notes": ["Within 1.5 eV of the Fermi level the density of states, per eV and atom and averaged over about 0.1 eV, is highest (1.59) at +0.40 eV. It stays above half of that from +0.03 to +0.93 eV. Within 1.5 eV of the Fermi level it is lowest (0.32) at +1.30 eV.", "The remaining notes are on the crystal's structure and ground state.", "The magnetic order is undecided, since the lowest states are too close to rank with confidence. DFT often gives a metal weak moments that the real one lacks, so this one's may not be real."]}, "run_times": {"this_property": ["Our DFT code, r²SCAN single point with density of states (16 atoms, 6×6×6 k-mesh, 11×11×11 k-mesh for the density of states, spin-polarised): 68 s on 16 vCPUs (AMD EPYC)."]}}